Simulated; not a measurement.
{"material": "NiZn on GaAs(001)", "family": "metallic compounds on III–V and II–VI semiconductors", "design": {"semiconductor": "GaAs", "face": "(001)", "contact": "NiZn"}, "name": "NiZn on GaAs(001)", "semiconductor": "GaAs", "semiconductor_face": "(001)", "contact": "NiZn", "contact_structure": "relaxed from COD 1538139", "contact_space_group": "P4/mmm", "spin": "none, so any magnetic order is left out", "terminating_element": null, "segregated_element": null, "method": "Periodic cells of alternating semiconductor and contact, each with two interfaces and its own orientation of the contact, which takes the strain. The learned potential PET-MAD chose each cell's endings and arrangement. Our DFT code then relaxed all but the semiconductor's middle in r²SCAN (PAW, 480 eV). A barrier joins r²SCAN's Fermi level to the bulk's HSE06 band edges through the electrostatic potential in that middle, with spin–orbit coupling in the valence edge. It and the interface energy are means of the cell's two interfaces. The interface energy is against the bulk semiconductor and the strained contact, whose strain energy is the learned potential's, at the chemical potentials given, which are in the middle of any range that is left free, and against the pure element for any added atoms. That with no reservoir has each cell at the potentials that favour it least, of those that the two crystals allow. A relaxation has settled once its forces are under 0.12 eV/Å and the next step promises under 0.03 eV, or once they are under 0.35 eV/Å and two steps have gained under 0.03 eV.", "check_against_measurements": {"summary": "This method failed its comparison with measurements on such contacts. Against 47 published barriers of cleanly laid contacts on III–V crystals, nearly all pure metals and two on an antimony-covered face, it was 0.30 eV off (root mean square), and 0.19 eV too low on average. The difference between two contacts on one crystal was 0.22 eV off, which is worse than the 0.17 eV of predicting none, though the difference between two semiconductors under one metal did beat that. These compounds, the ordered alloys and interface energies are unchecked. So these values are this method's, and aren't known to be a real contact's.", "properties": {}}, "notes": ["arsenic's chemical potential is against its layers as r²SCAN relaxed them, which lie much further apart than in grey arsenic", "every interface is clean and at 0 K; the search lets the outer 3 to 4 Å of each crystal mix, which for a reactive metal can take up most or all of the contact, as that may be only 11 Å thick", "the search is short and can miss the lowest arrangement, and the barriers have no image lowering or band bending", "the k-mesh is shifted to leave out the zone's centre, so states at a band's very edge aren't sampled; a negative barrier means that the Fermi level lies in the band, and its size is rough", "VASP supplied the band edges' small steps from the k-mesh to the true extrema, and the spin–orbit shift"], "caution": "Some of these results are doubtful; see the notes after them.", "electron_barrier_eV": 0.65, "hole_barrier_eV": 0.57, "hse06_band_gap_eV": 1.23, "interface_energy_J_per_m2": 0.95, "interface_energy_with_no_reservoir_J_per_m2": 1.15, "values_are": "means over the cells", "cells_without_a_result": 0, "barrier_standard_error_eV": 0.08, "barrier_standard_error_is": "from the 0.14 eV by which such a contact's cells usually scatter", "chemical_potentials_against_the_elements_eV": {"Ga": -0.45, "As": -0.45, "Ni": -0.25, "Zn": -0.25}, "cells": [{"contact_face": "(101)", "contact_strains_percent": [-0.6, -4.0], "area_angstrom2": 64.3, "formula": "As32Ga32Ni42Zn42", "electron_barrier_eV": 0.7, "hole_barrier_eV": 0.52, "interface_energy_J_per_m2": 0.75, "rough_electron_barriers_at_the_semiconductors_upper_and_lower_faces_from_the_field_in_its_middle_eV": [0.55, 0.85], "k_mesh": [4, 4, 1], "largest_force_eV_per_angstrom": 0.021, "relaxation_settled": true, "thickest_mixed_layer_angstrom": 0.0, "contact_atoms": 84, "contact_atoms_over_3.6_angstrom_from_the_semiconductors": 60, "structure_from_the_learned_potential": {"lattice_angstrom": [[8.019, 0.0, 0.0], [0.0, 8.019, 0.0], [2.006, 1.14, 37.788]], "species": ["Zn", "Zn", "Zn", "Zn", "Zn", "Zn", "Ni", "Ni", "Ni", "Ni", "Ni", "Ni", "Ni", "Ni", "Ni", "Ni", "Zn", "Zn", "Ni", "Zn", "Ni", "Zn", "Zn", "Zn", "Ga", "Ga", "Ga", "Ga", "As", "As", "As", "As", "Ga", "Ga", "Ga", "Ga", "As", "As", "As", "As", "Ga", "Ga", "Ga", "Ga", "As", "As", "As", "As", "Ga", "Ga", "Ga", "Ga", "As", "As", "As", "As", "Ga", "Ga", "Ga", "Ga", "As", "As", "As", "As", "Ga", "Ga", "Ga", "Ga", "As", "As", "As", "As", "Ga", "Ga", "Ga", "Ga", "As", "As", "As", "As", "Ga", "Ga", "Ga", "Ga", "As", "As", "As", "As", "Ni", "Ni", "Zn", "Zn", "Zn", "Zn", "Zn", "Zn", "Ni", "Ni", "Ni", "Ni", "Ni", "Ni", "Ni", "Ni", "Ni", "Ni", "Zn", "Zn", "Zn", "Zn", "Zn", "Zn", "Ni", "Zn", "Ni", "Zn", "Ni", "Zn", "Ni", "Zn", "Ni", "Zn", "Ni", "Zn", "Ni", "Zn", "Ni", "Zn", "Ni", "Zn", "Ni", "Zn", "Ni", "Zn", "Ni", "Zn", "Ni", "Zn", "Ni", "Zn", "Ni", "Zn", "Ni", "Zn", "Ni", "Zn", "Ni", "Zn"], "cartesian_positions_angstrom": [[4.007, 5.921, -14.149], [4.008, 1.912, -14.149], [1.311, 5.921, -14.064], [1.311, 1.912, -14.064], [6.703, 5.922, -14.064], [6.702, 1.912, -14.065], [5.329, 3.929, -13.985], [2.686, 7.939, -13.984], [2.686, 3.929, -13.985], [8.017, 3.924, -13.979], [5.329, 7.939, -13.985], [8.018, 7.934, -13.979], [2.71, 6.032, -12.116], [2.71, 2.021, -12.116], [5.306, 6.031, -12.116], [5.306, 2.022, -12.116], [6.662, 4.023, -11.887], [1.351, 0.014, -11.888], [8.018, 6.033, -11.846], [1.351, 4.024, -11.888], [8.018, 2.023, -11.846], [6.662, 0.014, -11.887], [4.008, 0.017, -11.745], [4.007, 4.026, -11.745], [1.671, 6.012, -9.988], [6.343, 6.009, -9.989], [1.671, 1.999, -9.988], [6.343, 2.001, -9.989], [6.076, -0.006, -8.528], [1.955, 4.005, -8.526], [6.071, 4.004, -8.524], [1.958, -0.004, -8.523], [4.012, 4.006, -7.142], [4.018, 8.016, -7.143], [0.004, -0.003, -7.043], [8.022, 4.007, -7.043], [4.01, 6.011, -5.7], [4.01, 2.001, -5.701], [8.02, 6.011, -5.646], [8.02, 2.002, -5.646], [6.015, 2.005, -4.253], [6.015, 6.015, -4.253], [2.005, 2.005, -4.253], [2.005, 6.015, -4.253], [6.015, 4.01, -2.835], [6.015, 0.0, -2.835], [2.005, 4.01, -2.835], [2.005, 0.0, -2.835], [0.0, 0.0, -1.418], [0.0, 4.01, -1.418], [4.01, 0.0, -1.418], [4.01, 4.01, -1.418], [0.0, 2.005, 0.0], [0.0, 6.015, 0.0], [4.01, 2.005, 0.0], [4.01, 6.015, 0.0], [2.005, 6.015, 1.418], [2.005, 2.005, 1.418], [6.015, 6.015, 1.418], [6.015, 2.005, 1.418], [2.005, 0.0, 2.835], [2.005, 4.01, 2.835], [6.015, 0.0, 2.835], [6.015, 4.01, 2.835], [4.01, 4.01, 4.253], [4.01, 0.0, 4.253], [8.019, 4.01, 4.253], [8.019, 0.0, 4.253], [4.031, 6.014, 5.674], [4.031, 2.004, 5.674], [7.995, 6.014, 5.674], [7.995, 2.004, 5.675], [2.003, 6.017, 7.034], [2.003, 2.008, 7.034], [6.013, 6.016, 7.142], [6.012, 2.006, 7.143], [2.002, 4.011, 8.439], [2.002, 0.001, 8.439], [6.011, 8.019, 8.601], [6.011, 4.01, 8.602], [0.069, 4.013, 9.931], [3.932, 0.004, 9.931], [3.933, 4.013, 9.931], [0.069, 0.003, 9.931], [0.24, 6.016, 11.399], [3.76, 6.016, 11.4], [0.24, 2.006, 11.399], [3.76, 2.006, 11.4], [1.999, 5.969, 12.945], [1.999, 1.959, 12.945], [6.008, 3.955, 13.293], [6.008, 7.965, 13.293], [0.679, 3.97, 13.414], [0.679, 7.98, 13.414], [3.317, 7.98, 13.416], [3.317, 3.97, 13.416], [7.304, 1.946, 13.448], [7.304, 5.955, 13.448], [4.712, 5.955, 13.45], [4.712, 1.946, 13.45], [7.339, 4.074, 15.466], [7.339, 0.064, 15.467], [4.68, 0.064, 15.466], [4.68, 4.074, 15.466], [2.0, 4.075, 15.496], [1.999, 0.065, 15.497], [3.307, 2.072, 15.4], [0.692, 2.072, 15.399], [3.307, 6.082, 15.4], [0.692, 6.082, 15.399], [6.009, 6.087, 15.494], [6.009, 2.077, 15.494], [7.358, 6.322, 17.506], [0.663, 0.315, 17.551], [7.358, 2.312, 17.505], [0.663, 4.325, 17.551], [4.664, 6.322, 17.506], [6.01, 0.312, 17.555], [4.664, 2.312, 17.506], [6.01, 4.321, 17.554], [2.001, 6.32, 17.489], [3.338, 0.315, 17.55], [2.001, 2.31, 17.489], [3.338, 4.325, 17.55], [7.354, 4.586, 19.63], [0.671, 6.585, 19.572], [7.354, 0.576, 19.63], [0.671, 2.575, 19.571], [4.67, 4.586, 19.63], [6.012, 6.586, 19.574], [4.67, 0.576, 19.63], [6.012, 2.576, 19.574], [2.002, 4.584, 19.632], [3.333, 6.585, 19.572], [2.002, 0.574, 19.632], [3.333, 2.575, 19.572], [7.362, 2.86, 21.629], [0.669, 4.864, 21.716], [7.362, 6.87, 21.63], [0.669, 0.855, 21.717], [4.663, 2.86, 21.63], [6.012, 4.869, 21.698], [4.664, 6.87, 21.63], [6.012, 0.859, 21.699], [2.003, 2.858, 21.641], [3.337, 4.864, 21.717], [2.003, 6.867, 21.641], [3.337, 0.855, 21.718]]}, "structure_relaxed_in_r2scan": {"lattice_angstrom": [[8.019, 0.0, 0.0], [0.0, 8.019, 0.0], [2.003, 1.233, 37.819]], "species": ["Zn", "Zn", "Zn", "Zn", "Zn", "Zn", "Ni", "Ni", "Ni", "Ni", "Ni", "Ni", "Ni", "Ni", "Ni", "Ni", "Zn", "Zn", "Ni", "Zn", "Ni", "Zn", "Zn", "Zn", "Ga", "Ga", "Ga", "Ga", "As", "As", "As", "As", "Ga", "Ga", "Ga", "Ga", "As", "As", "As", "As", "Ga", "Ga", "Ga", "Ga", "As", "As", "As", "As", "Ga", "Ga", "Ga", "Ga", "As", "As", "As", "As", "Ga", "Ga", "Ga", "Ga", "As", "As", "As", "As", "Ga", "Ga", "Ga", "Ga", "As", "As", "As", "As", "Ga", "Ga", "Ga", "Ga", "As", "As", "As", "As", "Ga", "Ga", "Ga", "Ga", "As", "As", "As", "As", "Ni", "Ni", "Zn", "Zn", "Zn", "Zn", "Zn", "Zn", "Ni", "Ni", "Ni", "Ni", "Ni", "Ni", "Ni", "Ni", "Ni", "Ni", "Zn", "Zn", "Zn", "Zn", "Zn", "Zn", "Ni", "Zn", "Ni", "Zn", "Ni", "Zn", "Ni", "Zn", "Ni", "Zn", "Ni", "Zn", "Ni", "Zn", "Ni", "Zn", "Ni", "Zn", "Ni", "Zn", "Ni", "Zn", "Ni", "Zn", "Ni", "Zn", "Ni", "Zn", "Ni", "Zn", "Ni", "Zn", "Ni", "Zn", "Ni", "Zn"], "cartesian_positions_angstrom": [[4.008, 5.92, -14.136], [4.008, 1.91, -14.137], [1.315, 5.922, -14.065], [1.315, 1.912, -14.065], [6.703, 5.922, -14.065], [6.702, 1.912, -14.066], [5.336, 3.928, -14.022], [2.682, 7.937, -14.021], [2.682, 3.928, -14.024], [8.018, 3.926, -13.996], [5.336, 7.937, -14.02], [8.018, 7.936, -13.993], [2.707, 6.04, -12.1], [2.707, 2.027, -12.1], [5.311, 6.038, -12.1], [5.311, 2.029, -12.101], [6.664, 4.031, -11.912], [1.354, 0.022, -11.911], [8.018, 6.043, -11.855], [1.355, 4.032, -11.91], [8.018, 2.03, -11.855], [6.662, 0.022, -11.91], [4.01, 0.026, -11.768], [4.009, 4.036, -11.769], [1.65, 6.018, -9.986], [6.369, 6.013, -9.986], [1.65, 2.002, -9.987], [6.368, 2.006, -9.986], [6.066, -0.001, -8.52], [1.951, 4.009, -8.522], [6.063, 4.009, -8.517], [1.955, -0.0, -8.518], [4.006, 4.01, -7.139], [4.012, 8.019, -7.138], [0.0, -0.005, -7.044], [8.018, 4.004, -7.043], [4.01, 6.014, -5.696], [4.01, 2.005, -5.696], [8.019, 6.011, -5.642], [8.019, 2.0, -5.642], [6.015, 2.005, -4.253], [6.015, 6.015, -4.253], [2.005, 2.005, -4.253], [2.005, 6.015, -4.253], [6.015, 4.01, -2.835], [6.015, 0.0, -2.835], [2.005, 4.01, -2.835], [2.005, 0.0, -2.835], [0.0, 0.0, -1.418], [0.0, 4.01, -1.418], [4.01, 0.0, -1.418], [4.01, 4.01, -1.418], [0.0, 2.005, 0.0], [0.0, 6.015, 0.0], [4.01, 2.005, 0.0], [4.01, 6.015, 0.0], [2.005, 6.015, 1.418], [2.005, 2.005, 1.418], [6.015, 6.015, 1.418], [6.015, 2.005, 1.418], [2.005, 0.0, 2.835], [2.005, 4.01, 2.835], [6.015, 0.0, 2.835], [6.015, 4.01, 2.835], [4.01, 4.01, 4.253], [4.01, 0.0, 4.253], [8.019, 4.01, 4.253], [8.019, 0.0, 4.253], [4.032, 6.013, 5.676], [4.032, 2.004, 5.676], [7.995, 6.013, 5.676], [7.995, 2.004, 5.676], [2.003, 6.011, 7.044], [2.003, 2.002, 7.044], [6.013, 6.007, 7.148], [6.013, 1.998, 7.148], [2.002, 4.007, 8.441], [2.002, -0.003, 8.441], [6.012, 8.01, 8.598], [6.012, 4.0, 8.598], [0.07, 3.998, 9.941], [3.934, -0.011, 9.942], [3.934, 3.998, 9.942], [0.07, -0.012, 9.941], [0.263, 6.001, 11.384], [3.739, 6.001, 11.384], [0.263, 1.991, 11.384], [3.739, 1.992, 11.384], [2.001, 5.955, 12.954], [2.001, 1.946, 12.954], [6.01, 3.947, 13.282], [6.01, 7.956, 13.282], [0.686, 3.957, 13.413], [0.686, 7.967, 13.414], [3.315, 7.967, 13.414], [3.315, 3.957, 13.414], [7.316, 1.939, 13.433], [7.316, 5.949, 13.433], [4.705, 5.949, 13.433], [4.705, 1.939, 13.433], [7.343, 4.06, 15.467], [7.343, 0.05, 15.467], [4.678, 0.05, 15.467], [4.678, 4.06, 15.467], [2.001, 4.062, 15.499], [2.001, 0.052, 15.5], [3.308, 2.058, 15.396], [0.694, 2.058, 15.396], [3.308, 6.068, 15.396], [0.694, 6.068, 15.396], [6.01, 6.072, 15.478], [6.01, 2.062, 15.478], [7.353, 6.299, 17.503], [0.662, 0.294, 17.546], [7.353, 2.29, 17.503], [0.662, 4.304, 17.545], [4.668, 6.299, 17.503], [6.011, 0.29, 17.555], [4.668, 2.29, 17.503], [6.011, 4.3, 17.554], [2.001, 6.301, 17.49], [3.34, 0.294, 17.545], [2.001, 2.291, 17.49], [3.34, 4.304, 17.544], [7.356, 4.596, 19.628], [0.668, 6.596, 19.587], [7.356, 0.586, 19.629], [0.668, 2.586, 19.587], [4.666, 4.596, 19.628], [6.011, 6.596, 19.59], [4.666, 0.586, 19.629], [6.011, 2.586, 19.59], [2.002, 4.595, 19.633], [3.335, 6.596, 19.587], [2.001, 0.585, 19.634], [3.335, 2.586, 19.587], [7.36, 2.912, 21.662], [0.669, 4.916, 21.717], [7.36, 6.922, 21.663], [0.669, 0.906, 21.719], [4.663, 2.912, 21.662], [6.012, 4.918, 21.693], [4.663, 6.922, 21.662], [6.012, 0.909, 21.695], [2.002, 2.908, 21.673], [3.335, 4.916, 21.718], [2.002, 6.917, 21.673], [3.335, 0.906, 21.719]]}}, {"contact_face": "(001)", "contact_strains_percent": [5.4, 5.4], "area_angstrom2": 64.3, "formula": "As36Ga32Ni38Zn32", "electron_barrier_eV": 0.52, "hole_barrier_eV": 0.7, "interface_energy_J_per_m2": 0.92, "rough_electron_barriers_at_the_semiconductors_upper_and_lower_faces_from_the_field_in_its_middle_eV": [0.38, 0.67], "k_mesh": [4, 4, 1], "largest_force_eV_per_angstrom": 0.021, "relaxation_settled": true, "thickest_mixed_layer_angstrom": 0.0, "contact_atoms": 70, "contact_atoms_over_3.6_angstrom_from_the_semiconductors": 48, "structure_from_the_learned_potential": {"lattice_angstrom": [[8.019, 0.0, 0.0], [0.0, 8.019, 0.0], [2.007, 2.01, 36.794]], "species": ["Ni", "Ni", "Ni", "Ni", "Ni", "Ni", "Ni", "Ni", "Zn", "Zn", "Zn", "Zn", "Zn", "Zn", "Zn", "Zn", "Ni", "Ni", "Ni", "Ni", "Ni", "Ni", "As", "As", "As", "As", "Ga", "Ga", "Ga", "Ga", "As", "As", "As", "As", "Ga", "Ga", "Ga", "Ga", "As", "As", "As", "As", "Ga", "Ga", "Ga", "Ga", "As", "As", "As", "As", "Ga", "Ga", "Ga", "Ga", "As", "As", "As", "As", "Ga", "Ga", "Ga", "Ga", "As", "As", "As", "As", "Ga", "Ga", "Ga", "Ga", "As", "As", "As", "As", "Ga", "Ga", "Ga", "Ga", "As", "As", "As", "As", "Ga", "Ga", "Ga", "Ga", "As", "As", "As", "As", "Ni", "Ni", "Ni", "Ni", "Ni", "Ni", "Ni", "Ni", "Zn", "Zn", "Zn", "Zn", "Zn", "Zn", "Zn", "Zn", "Ni", "Ni", "Ni", "Ni", "Ni", "Ni", "Ni", "Ni", "Zn", "Zn", "Zn", "Zn", "Zn", "Zn", "Zn", "Zn", "Ni", "Ni", "Ni", "Ni", "Ni", "Ni", "Ni", "Ni", "Zn", "Zn", "Zn", "Zn", "Zn", "Zn", "Zn", "Zn"], "cartesian_positions_angstrom": [[6.018, 6.007, -15.516], [2.008, 6.007, -15.512], [2.007, 1.998, -15.463], [6.017, 1.998, -15.455], [0.004, 7.971, -15.452], [4.012, 4.043, -15.451], [4.012, 7.971, -15.452], [0.003, 4.043, -15.45], [4.007, 1.996, -14.101], [0.006, 1.996, -14.101], [0.002, 6.008, -13.988], [4.012, 6.007, -13.988], [6.017, 4.066, -13.976], [6.017, 7.95, -13.977], [2.007, 4.06, -13.974], [2.007, 7.955, -13.975], [0.002, 3.922, -12.625], [4.013, 0.069, -12.622], [4.015, 3.922, -12.624], [0.001, 0.069, -12.622], [6.017, 1.998, -12.564], [2.007, 1.999, -12.543], [4.013, 6.006, -11.457], [0.004, 6.006, -11.457], [8.016, 1.997, -11.312], [4.017, 1.996, -11.312], [6.018, 6.009, -10.037], [2.008, 6.009, -10.036], [2.007, 2.001, -9.804], [6.017, 2.001, -9.794], [2.007, 7.964, -8.515], [6.017, 7.961, -8.513], [2.007, 4.054, -8.514], [6.017, 4.057, -8.512], [4.011, -0.008, -7.093], [0.003, -0.008, -7.093], [4.011, 4.014, -7.091], [0.003, 4.014, -7.092], [4.01, 6.013, -5.668], [4.01, 2.002, -5.678], [8.02, 6.013, -5.668], [8.02, 2.003, -5.678], [6.015, 2.005, -4.253], [6.015, 6.015, -4.253], [2.005, 2.005, -4.253], [2.005, 6.015, -4.253], [6.015, 4.01, -2.835], [6.015, 0.0, -2.835], [2.005, 4.01, -2.835], [2.005, 0.0, -2.835], [0.0, 0.0, -1.418], [0.0, 4.01, -1.418], [4.01, 0.0, -1.418], [4.01, 4.01, -1.418], [0.0, 2.005, 0.0], [0.0, 6.015, 0.0], [4.01, 2.005, 0.0], [4.01, 6.015, 0.0], [2.005, 6.015, 1.418], [2.005, 2.005, 1.418], [6.015, 6.015, 1.418], [6.015, 2.005, 1.418], [2.005, 0.0, 2.835], [2.005, 4.01, 2.835], [6.015, 0.0, 2.835], [6.015, 4.01, 2.835], [4.01, 4.01, 4.253], [4.01, 0.0, 4.253], [8.019, 4.01, 4.253], [8.019, 0.0, 4.253], [4.009, 6.014, 5.679], [4.009, 2.004, 5.679], [8.019, 6.014, 5.679], [8.018, 2.004, 5.679], [6.014, 2.007, 7.091], [6.014, 6.018, 7.091], [2.004, 2.007, 7.091], [2.004, 6.018, 7.091], [6.011, 4.011, 8.52], [2.003, 4.011, 8.52], [2.001, 8.021, 8.521], [6.013, 8.021, 8.521], [8.016, 4.011, 9.901], [4.006, 8.021, 9.903], [4.006, 4.011, 9.906], [-0.003, 0.001, 9.908], [4.015, 6.016, 11.386], [0.004, 2.008, 11.386], [4.016, 2.003, 11.386], [0.005, 6.011, 11.386], [0.002, 0.001, 12.615], [4.012, 4.011, 12.619], [4.01, 8.02, 12.626], [0.004, 4.011, 12.629], [2.007, 2.005, 12.666], [6.016, 6.014, 12.667], [2.007, 6.014, 12.668], [6.017, 2.005, 12.668], [6.019, 0.001, 14.093], [2.005, 0.001, 14.094], [6.015, 4.011, 14.094], [2.01, 4.01, 14.094], [0.0, 6.018, 14.164], [4.01, 2.006, 14.164], [0.001, 2.002, 14.164], [4.011, 6.014, 14.164], [4.014, 8.019, 15.568], [0.004, 4.009, 15.568], [4.014, 4.009, 15.572], [0.004, 8.019, 15.572], [6.016, 2.006, 15.584], [2.006, 6.014, 15.585], [6.016, 6.014, 15.585], [2.007, 2.006, 15.586], [6.019, 4.01, 17.012], [4.013, 2.007, 17.013], [6.018, 0.0, 17.008], [4.012, 6.011, 17.013], [2.009, 4.01, 17.013], [0.003, 2.008, 17.013], [2.009, -0.0, 17.008], [0.003, 6.01, 17.013], [4.014, 4.008, 18.454], [2.009, 2.008, 18.45], [4.014, -0.002, 18.435], [2.009, 6.009, 18.45], [0.004, 4.008, 18.452], [6.019, 2.008, 18.45], [0.005, -0.001, 18.435], [6.018, 6.009, 18.45], [6.02, 4.009, 19.905], [4.014, 2.008, 19.887], [6.019, -0.002, 19.866], [4.014, 6.009, 19.887], [2.007, 4.009, 19.905], [0.005, 2.01, 19.888], [2.01, -0.002, 19.866], [0.004, 6.006, 19.888]]}, "structure_relaxed_in_r2scan": {"lattice_angstrom": [[8.019, 0.0, 0.0], [0.0, 8.019, 0.0], [2.006, 2.012, 36.786]], "species": ["Ni", "Ni", "Ni", "Ni", "Ni", "Ni", "Ni", "Ni", "Zn", "Zn", "Zn", "Zn", "Zn", "Zn", "Zn", "Zn", "Ni", "Ni", "Ni", "Ni", "Ni", "Ni", "As", "As", "As", "As", "Ga", "Ga", "Ga", "Ga", "As", "As", "As", "As", "Ga", "Ga", "Ga", "Ga", "As", "As", "As", "As", "Ga", "Ga", "Ga", "Ga", "As", "As", "As", "As", "Ga", "Ga", "Ga", "Ga", "As", "As", "As", "As", "Ga", "Ga", "Ga", "Ga", "As", "As", "As", "As", "Ga", "Ga", "Ga", "Ga", "As", "As", "As", "As", "Ga", "Ga", "Ga", "Ga", "As", "As", "As", "As", "Ga", "Ga", "Ga", "Ga", "As", "As", "As", "As", "Ni", "Ni", "Ni", "Ni", "Ni", "Ni", "Ni", "Ni", "Zn", "Zn", "Zn", "Zn", "Zn", "Zn", "Zn", "Zn", "Ni", "Ni", "Ni", "Ni", "Ni", "Ni", "Ni", "Ni", "Zn", "Zn", "Zn", "Zn", "Zn", "Zn", "Zn", "Zn", "Ni", "Ni", "Ni", "Ni", "Ni", "Ni", "Ni", "Ni", "Zn", "Zn", "Zn", "Zn", "Zn", "Zn", "Zn", "Zn"], "cartesian_positions_angstrom": [[6.016, 6.008, -15.513], [2.007, 6.008, -15.511], [2.006, 1.998, -15.459], [6.016, 1.998, -15.456], [0.002, 7.977, -15.45], [4.011, 4.038, -15.45], [4.011, 7.977, -15.45], [0.002, 4.038, -15.45], [4.009, 1.998, -14.108], [0.004, 1.998, -14.108], [0.002, 6.008, -13.985], [4.012, 6.008, -13.985], [6.016, 4.065, -13.967], [6.016, 7.95, -13.966], [2.007, 4.062, -13.964], [2.007, 7.953, -13.964], [-0.0, 3.918, -12.597], [4.014, 0.078, -12.596], [4.013, 3.918, -12.597], [-0.0, 0.078, -12.596], [6.016, 1.998, -12.57], [2.006, 1.998, -12.556], [4.011, 6.008, -11.466], [0.002, 6.008, -11.466], [8.017, 1.999, -11.291], [4.016, 1.999, -11.291], [6.016, 6.01, -10.067], [2.007, 6.01, -10.065], [2.006, 2.001, -9.816], [6.016, 2.001, -9.807], [2.006, 7.956, -8.521], [6.016, 7.954, -8.519], [2.006, 4.064, -8.52], [6.016, 4.067, -8.518], [4.01, -0.013, -7.101], [0.002, -0.013, -7.101], [4.01, 4.018, -7.1], [0.002, 4.018, -7.1], [4.01, 6.013, -5.664], [4.01, 2.003, -5.682], [8.02, 6.013, -5.664], [8.02, 2.003, -5.682], [6.015, 2.005, -4.253], [6.015, 6.015, -4.253], [2.005, 2.005, -4.253], [2.005, 6.015, -4.253], [6.015, 4.01, -2.835], [6.015, 0.0, -2.835], [2.005, 4.01, -2.835], [2.005, 0.0, -2.835], [0.0, 0.0, -1.418], [0.0, 4.01, -1.418], [4.01, 0.0, -1.418], [4.01, 4.01, -1.418], [0.0, 2.005, 0.0], [0.0, 6.015, 0.0], [4.01, 2.005, 0.0], [4.01, 6.015, 0.0], [2.005, 6.015, 1.418], [2.005, 2.005, 1.418], [6.015, 6.015, 1.418], [6.015, 2.005, 1.418], [2.005, 0.0, 2.835], [2.005, 4.01, 2.835], [6.015, 0.0, 2.835], [6.015, 4.01, 2.835], [4.01, 4.01, 4.253], [4.01, 0.0, 4.253], [8.019, 4.01, 4.253], [8.019, 0.0, 4.253], [4.009, 6.015, 5.678], [4.009, 2.005, 5.678], [8.019, 6.014, 5.678], [8.019, 2.005, 5.678], [6.014, 2.005, 7.1], [6.014, 6.016, 7.1], [2.005, 2.005, 7.1], [2.005, 6.016, 7.1], [6.013, 4.01, 8.522], [2.005, 4.01, 8.522], [2.003, 8.02, 8.523], [6.015, 8.02, 8.523], [8.019, 4.011, 9.922], [4.009, 8.02, 9.922], [4.009, 4.011, 9.926], [-0.001, 0.001, 9.927], [4.011, 6.018, 11.398], [0.002, 2.007, 11.398], [4.012, 2.002, 11.398], [0.002, 6.014, 11.398], [0.002, 0.001, 12.613], [4.012, 4.01, 12.604], [4.012, 8.02, 12.622], [0.002, 4.01, 12.613], [2.007, 2.005, 12.657], [6.016, 6.016, 12.657], [2.007, 6.016, 12.658], [6.016, 2.005, 12.658], [6.018, 0.0, 14.087], [2.005, 0.001, 14.087], [6.015, 4.01, 14.086], [2.009, 4.01, 14.086], [0.002, 6.016, 14.168], [4.012, 2.007, 14.169], [0.002, 2.005, 14.168], [4.012, 6.013, 14.169], [4.012, 8.02, 15.572], [0.003, 4.01, 15.57], [4.012, 4.01, 15.572], [0.002, 8.02, 15.574], [6.017, 2.005, 15.582], [2.007, 6.015, 15.582], [6.017, 6.015, 15.582], [2.007, 2.005, 15.582], [6.018, 4.01, 17.015], [4.012, 2.007, 17.012], [6.017, 0.0, 17.014], [4.012, 6.013, 17.012], [2.007, 4.01, 17.015], [0.002, 2.008, 17.012], [2.008, 0.0, 17.014], [0.002, 6.012, 17.012], [4.012, 4.01, 18.451], [2.007, 2.012, 18.448], [4.012, 0.0, 18.434], [2.007, 6.008, 18.448], [0.003, 4.01, 18.451], [6.017, 2.012, 18.448], [0.003, 0.0, 18.435], [6.017, 6.008, 18.448], [6.018, 4.01, 19.901], [4.012, 2.007, 19.88], [6.017, 0.0, 19.867], [4.012, 6.012, 19.88], [2.007, 4.01, 19.901], [0.003, 2.008, 19.88], [2.008, 0.0, 19.867], [0.003, 6.011, 19.88]]}}, {"contact_face": "(001)", "contact_strains_percent": [-0.6, -0.6], "area_angstrom2": 64.3, "formula": "As28Ga28Ni37Zn43", "electron_barrier_eV": 0.73, "hole_barrier_eV": 0.49, "interface_energy_J_per_m2": 1.17, "rough_electron_barriers_at_the_semiconductors_upper_and_lower_faces_from_the_field_in_its_middle_eV": [0.61, 0.85], "k_mesh": [4, 4, 1], "largest_force_eV_per_angstrom": 0.04, "relaxation_settled": true, "thickest_mixed_layer_angstrom": 1.6, "contact_atoms": 80, "contact_atoms_over_3.6_angstrom_from_the_semiconductors": 53, "structure_from_the_learned_potential": {"lattice_angstrom": [[8.019, 0.0, 0.0], [0.0, 8.019, 0.0], [-2.766, 1.563, 34.607]], "species": ["Zn", "Zn", "Zn", "Zn", "Zn", "Zn", "Zn", "Zn", "Zn", "Ni", "Ni", "Ni", "Ni", "Ni", "Ni", "Ni", "Ni", "Ni", "Ga", "Zn", "Zn", "Zn", "Zn", "Zn", "Zn", "Zn", "Ga", "Ni", "As", "As", "As", "As", "Ga", "Ga", "Ga", "Ga", "As", "As", "As", "As", "Ga", "Ga", "Ga", "Ga", "As", "As", "As", "As", "Ga", "Ga", "Ga", "Ga", "As", "As", "As", "As", "Ga", "Ga", "Ga", "Ga", "As", "As", "As", "As", "Ga", "Ga", "Ga", "Ga", "As", "As", "As", "As", "Ga", "Ga", "Ga", "Ga", "As", "As", "As", "As", "Ga", "Ga", "Zn", "Zn", "Zn", "Zn", "Zn", "Zn", "Zn", "Zn", "Zn", "Ni", "Ni", "Ni", "Ni", "Ni", "Ni", "Ni", "Ni", "Ni", "Zn", "Zn", "Zn", "Zn", "Zn", "Zn", "Zn", "Zn", "Zn", "Ni", "Ni", "Ni", "Ni", "Ni", "Ni", "Ni", "Ni", "Ni", "Zn", "Zn", "Zn", "Zn", "Zn", "Zn", "Zn", "Zn", "Zn", "Ni", "Ni", "Ni", "Ni", "Ni", "Ni", "Ni", "Ni", "Ni"], "cartesian_positions_angstrom": [[0.641, 3.128, -13.926], [3.373, 5.785, -13.934], [0.632, 5.783, -13.925], [3.367, 3.133, -13.918], [3.368, 0.399, -13.906], [0.639, 0.401, -13.897], [6.01, 5.784, -13.895], [6.009, 3.145, -13.877], [6.004, 0.386, -13.862], [2.012, 1.767, -12.38], [2.006, 4.474, -12.36], [2.01, 7.078, -12.339], [4.67, 1.771, -12.302], [7.336, 1.767, -12.303], [4.696, 4.506, -12.209], [7.333, 4.496, -12.184], [7.329, 7.048, -12.173], [4.676, 7.051, -12.169], [0.667, 3.076, -10.846], [3.372, 3.097, -10.757], [5.998, 0.527, -10.71], [0.661, 0.427, -10.74], [3.328, 0.464, -10.722], [5.988, 3.032, -10.671], [0.738, 5.787, -10.625], [3.271, 5.773, -10.624], [6.006, 5.851, -10.341], [1.93, 1.922, -9.233], [2.013, 4.152, -8.637], [2.005, 7.741, -8.56], [6.012, 4.047, -8.522], [6.012, 7.828, -8.481], [8.014, 4.042, -7.119], [-0.016, -0.013, -7.095], [4.022, 4.042, -7.103], [4.024, -0.013, -7.093], [4.0, 6.017, -5.649], [4.003, 2.014, -5.699], [8.029, 6.015, -5.652], [8.028, 2.017, -5.702], [6.015, 2.005, -4.253], [6.015, 6.015, -4.253], [2.005, 2.005, -4.253], [2.005, 6.015, -4.253], [6.015, 4.01, -2.835], [6.015, 0.0, -2.835], [2.005, 4.01, -2.835], [2.005, 0.0, -2.835], [0.0, 0.0, -1.418], [0.0, 4.01, -1.418], [4.01, 0.0, -1.418], [4.01, 4.01, -1.418], [0.0, 2.005, 0.0], [0.0, 6.015, 0.0], [4.01, 2.005, 0.0], [4.01, 6.015, 0.0], [2.005, 6.015, 1.418], [2.005, 2.005, 1.418], [6.015, 6.015, 1.418], [6.015, 2.005, 1.418], [2.005, 0.0, 2.835], [2.005, 4.01, 2.835], [6.015, 0.0, 2.835], [6.015, 4.01, 2.835], [4.01, 4.01, 4.253], [4.01, 0.0, 4.253], [8.019, 4.01, 4.253], [8.019, 0.0, 4.253], [3.961, 6.014, 5.678], [3.999, 2.005, 5.745], [7.995, 6.014, 5.647], [8.073, 2.004, 5.639], [5.975, 6.019, 7.048], [6.118, 2.008, 7.072], [1.955, 6.016, 7.1], [1.936, 2.006, 7.217], [6.278, 4.058, 8.501], [6.272, 7.979, 8.504], [1.815, 4.105, 8.654], [1.811, 7.925, 8.654], [4.082, 3.282, 9.127], [4.075, 0.73, 9.126], [0.581, 4.644, 10.931], [0.583, 7.377, 10.933], [5.917, 4.661, 10.963], [5.919, 7.36, 10.963], [3.196, 4.706, 11.118], [3.198, 7.319, 11.118], [0.584, 1.998, 11.188], [5.948, 1.997, 11.205], [3.241, 1.999, 11.235], [7.268, 6.01, 12.51], [4.621, 6.01, 12.594], [1.843, 6.01, 12.626], [7.272, 3.394, 12.638], [7.272, 0.603, 12.644], [4.605, 3.395, 12.668], [4.606, 0.602, 12.675], [1.874, 3.364, 12.705], [1.875, 0.633, 12.712], [5.939, 4.702, 14.266], [5.938, 7.313, 14.275], [5.93, 2.001, 14.25], [3.246, 4.7, 14.267], [3.246, 7.315, 14.275], [3.259, 2.001, 14.255], [0.545, 7.315, 14.297], [0.545, 4.699, 14.289], [0.542, 2.001, 14.287], [7.245, 5.997, 15.926], [7.242, 3.339, 15.884], [7.242, 0.663, 15.885], [4.593, 5.998, 15.891], [4.593, 3.34, 15.856], [4.593, 0.662, 15.858], [1.903, 5.998, 15.891], [1.906, 3.337, 15.854], [1.906, 0.665, 15.856], [0.574, 7.353, 17.486], [0.576, 4.653, 17.507], [0.575, 2.005, 17.486], [5.911, 7.352, 17.497], [5.91, 4.653, 17.518], [5.909, 2.006, 17.497], [3.248, 7.351, 17.46], [3.246, 4.653, 17.481], [3.247, 2.006, 17.462], [7.256, 6.013, 19.096], [7.257, 3.319, 19.126], [7.254, 0.663, 19.097], [4.561, 6.012, 19.082], [4.556, 3.32, 19.13], [4.561, 0.663, 19.085], [1.928, 6.013, 19.073], [1.93, 3.322, 19.121], [1.929, 0.661, 19.073]]}, "structure_relaxed_in_r2scan": {"lattice_angstrom": [[8.019, 0.0, 0.0], [0.0, 8.019, 0.0], [-2.788, 1.554, 34.619]], "species": ["Zn", "Zn", "Zn", "Zn", "Zn", "Zn", "Zn", "Zn", "Zn", "Ni", "Ni", "Ni", "Ni", "Ni", "Ni", "Ni", "Ni", "Ni", "Ga", "Zn", "Zn", "Zn", "Zn", "Zn", "Zn", "Zn", "Ga", "Ni", "As", "As", "As", "As", "Ga", "Ga", "Ga", "Ga", "As", "As", "As", "As", "Ga", "Ga", "Ga", "Ga", "As", "As", "As", "As", "Ga", "Ga", "Ga", "Ga", "As", "As", "As", "As", "Ga", "Ga", "Ga", "Ga", "As", "As", "As", "As", "Ga", "Ga", "Ga", "Ga", "As", "As", "As", "As", "Ga", "Ga", "Ga", "Ga", "As", "As", "As", "As", "Ga", "Ga", "Zn", "Zn", "Zn", "Zn", "Zn", "Zn", "Zn", "Zn", "Zn", "Ni", "Ni", "Ni", "Ni", "Ni", "Ni", "Ni", "Ni", "Ni", "Zn", "Zn", "Zn", "Zn", "Zn", "Zn", "Zn", "Zn", "Zn", "Ni", "Ni", "Ni", "Ni", "Ni", "Ni", "Ni", "Ni", "Ni", "Zn", "Zn", "Zn", "Zn", "Zn", "Zn", "Zn", "Zn", "Zn", "Ni", "Ni", "Ni", "Ni", "Ni", "Ni", "Ni", "Ni", "Ni"], "cartesian_positions_angstrom": [[0.664, 3.147, -13.923], [3.389, 5.794, -13.938], [0.655, 5.79, -13.924], [3.384, 3.15, -13.915], [3.386, 0.403, -13.909], [0.661, 0.405, -13.884], [6.03, 5.795, -13.888], [6.029, 3.157, -13.866], [6.022, 0.393, -13.86], [2.034, 1.779, -12.394], [2.025, 4.488, -12.355], [2.033, 7.087, -12.336], [4.69, 1.779, -12.324], [7.358, 1.78, -12.317], [4.718, 4.52, -12.208], [7.343, 4.513, -12.176], [7.343, 7.053, -12.179], [4.694, 7.066, -12.177], [0.69, 3.092, -10.856], [3.392, 3.111, -10.774], [6.021, 0.531, -10.73], [0.683, 0.439, -10.76], [3.346, 0.482, -10.734], [6.014, 3.033, -10.676], [0.75, 5.803, -10.616], [3.295, 5.784, -10.638], [6.02, 5.854, -10.344], [1.958, 1.943, -9.217], [1.976, 4.166, -8.612], [1.97, 7.75, -8.564], [5.997, 4.048, -8.526], [6.002, 7.838, -8.493], [7.998, 4.032, -7.108], [-0.027, -0.018, -7.093], [3.999, 4.031, -7.114], [4.005, -0.012, -7.113], [3.995, 6.017, -5.659], [4.001, 2.01, -5.696], [8.022, 6.011, -5.648], [8.018, 2.01, -5.69], [6.015, 2.005, -4.253], [6.015, 6.015, -4.253], [2.005, 2.005, -4.253], [2.005, 6.015, -4.253], [6.015, 4.01, -2.835], [6.015, 0.0, -2.835], [2.005, 4.01, -2.835], [2.005, 0.0, -2.835], [0.0, 0.0, -1.418], [0.0, 4.01, -1.418], [4.01, 0.0, -1.418], [4.01, 4.01, -1.418], [0.0, 2.005, 0.0], [0.0, 6.015, 0.0], [4.01, 2.005, 0.0], [4.01, 6.015, 0.0], [2.005, 6.015, 1.418], [2.005, 2.005, 1.418], [6.015, 6.015, 1.418], [6.015, 2.005, 1.418], [2.005, 0.0, 2.835], [2.005, 4.01, 2.835], [6.015, 0.0, 2.835], [6.015, 4.01, 2.835], [4.01, 4.01, 4.253], [4.01, 0.0, 4.253], [8.019, 4.01, 4.253], [8.019, 0.0, 4.253], [3.967, 6.016, 5.672], [3.987, 2.005, 5.736], [7.999, 6.016, 5.652], [8.051, 2.005, 5.618], [5.976, 6.015, 7.051], [6.105, 2.007, 7.06], [1.965, 6.016, 7.1], [1.905, 2.009, 7.19], [6.274, 4.046, 8.489], [6.274, 7.985, 8.492], [1.767, 4.092, 8.627], [1.762, 7.943, 8.629], [4.056, 3.293, 9.148], [4.054, 0.711, 9.137], [0.61, 4.635, 10.955], [0.612, 7.38, 10.965], [5.938, 4.648, 10.959], [5.936, 7.37, 10.964], [3.217, 4.702, 11.163], [3.219, 7.323, 11.169], [0.597, 1.994, 11.204], [5.96, 1.994, 11.228], [3.26, 1.996, 11.268], [7.27, 6.008, 12.519], [4.658, 6.01, 12.607], [1.851, 6.008, 12.643], [7.287, 3.398, 12.65], [7.287, 0.595, 12.666], [4.622, 3.398, 12.675], [4.621, 0.6, 12.691], [1.881, 3.352, 12.733], [1.88, 0.643, 12.748], [5.948, 4.696, 14.282], [5.946, 7.312, 14.294], [5.937, 2.004, 14.259], [3.259, 4.7, 14.268], [3.26, 7.309, 14.281], [3.277, 2.005, 14.268], [0.552, 7.309, 14.314], [0.551, 4.7, 14.302], [0.542, 2.003, 14.316], [7.25, 5.995, 15.938], [7.244, 3.345, 15.898], [7.243, 0.66, 15.896], [4.594, 5.994, 15.892], [4.599, 3.342, 15.868], [4.599, 0.664, 15.865], [1.914, 5.995, 15.897], [1.916, 3.346, 15.854], [1.917, 0.66, 15.85], [0.58, 7.355, 17.493], [0.582, 4.65, 17.518], [0.587, 2.005, 17.494], [5.909, 7.343, 17.514], [5.908, 4.658, 17.541], [5.907, 2.007, 17.508], [3.254, 7.351, 17.47], [3.253, 4.649, 17.5], [3.247, 2.01, 17.474], [7.263, 6.012, 19.116], [7.259, 3.316, 19.151], [7.254, 0.668, 19.112], [4.549, 6.014, 19.113], [4.563, 3.317, 19.168], [4.563, 0.665, 19.109], [1.93, 6.015, 19.095], [1.925, 3.33, 19.152], [1.93, 0.656, 19.091]]}}], "notes_on_the_results": {"notes": ["in cell 2 the two interfaces together are rich in the semiconductor's anions, as the search could choose among a face's endings and add atoms; a real contact with fewer to draw on could have another barrier", "in 1 of its 3 cells the two crystals have mixed, so the interface isn't abrupt: the barrier there is that of the mixed layer found, and not of the contact's own crystal and face, and the interface energy includes the heat of that reaction, as far as this thin cell and short search let it go", "the search could add or remove atoms at the chemical potentials given, as if from a reservoir, and the interface energy includes what that gained; had the two crystals been their only source, with pure elements left over, the same cells would give 1.15 J/m², or less if those elements reacted in turn", "the calculated gap is 0.2 to 0.4 eV narrower than the measured one"]}, "run_times": ["structure search with the learned potential PET-MAD, 4 runs (136 to 161 atoms): 822 to 1,152 s each on 16 vCPUs (AMD EPYC).", "r²SCAN relaxation in our DFT code, 3 runs (136 to 148 atoms): 160 to 224 s each on 16 vCPUs (AMD EPYC, Intel Xeon).", "r²SCAN single point in our DFT code (148 atoms): 1,846 s on 16 vCPUs (AMD EPYC).", "r²SCAN single point in our DFT code, 2 runs (136 to 138 atoms): 264 to 318 s each on 16 vCPUs (AMD EPYC)."]}